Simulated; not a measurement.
{"formula": "Pt3AgAu2", "space_group": "P-3m1", "property": "plasma frequency and Fermi velocity", "method": {"name": "r²SCAN", "program": "The DFT code and BoltzTraP2 26.3.1", "known_error": "In our tests on 28 metals, its plasma frequencies missed the measured ones by 13% in the median and were mostly too high, most of all in the magnets Fe and FeSn, at 1.7 and 2.6 times the measured."}, "notes": ["BoltzTraP2 interpolated the bands from 231 irreducible k-points. The sums over the Fermi surface are at 300 K, without spin–orbit coupling. The plasma frequency is Drude's, unscreened. All electrons are taken to have one mean free path λ, which isn't calculated. Correlations that make electrons heavier are left out."], "structure": {"cell": {"a": 2.814, "c": 14.177}, "sites": [["Pt", "1a", 0, 0, 0], ["Pt", "2d", "1/3", "2/3", 0.3345], ["Ag", "1b", 0, 0, 0.5], ["Au", "2d", "1/3", "2/3", 0.8331]], "relaxed_in": "r²SCAN", "starting_structure": "a calculated one from the Open Quantum Materials Database"}, "values": {"plasma_frequency_eV": 6.81, "rms_fermi_velocity_1e5_m_per_s": 8.15, "resistivity_times_mean_free_path_1e-16_ohm_m2": 8.81, "lowest_plasma_frequency_eV": 5.21, "highest_plasma_frequency_eV": 7.48, "resistivity_times_mean_free_path_along_best_axis_1e-16_ohm_m2": 7.19, "resistivity_times_mean_free_path_along_worst_axis_1e-16_ohm_m2": 16.1}, "ground_state": {"method": "r²SCAN", "program": "dft", "energy_above_hull_meV_per_atom": 27, "magnetic_order": "none"}, "notes_on_the_results": {"notes": ["The plasma frequency is 7.48 eV in the ab plane and 5.21 along c, with a root mean square of 6.81. On their own k-mesh, these sums have 0.43 states per eV and atom at the Fermi level.", "The resistivity times λ is 7.19 × 10⁻¹⁶ Ω m² in the ab plane and 16.1 along c, with a harmonic mean of 8.81."]}, "run_times": {"this_property": ["r²SCAN single point with band energies, 3 runs (6 atoms, 576 k-points): from 15 s (bands at 101 k-points) to 30 s (bands at 320 k-points) on 4 vCPUs (AMD EPYC), summing to 66 s.", "BoltzTraP2, band interpolation and Boltzmann transport, 2 runs (6 atoms, 10 bands): 16 s (231 irreducible k-points) and 17 s (101 irreducible k-points) on 4 vCPUs (Intel Xeon).", "Together these used 6.6 vCPU-minutes."]}}